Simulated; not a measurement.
{"formula": "Rb2UOCl5", "space_group": "I4mm", "property": "effective masses", "method": {"name": "r²SCAN+U without spin–orbit coupling or phonons, as the bare bands' conductivity masses, averaged over each edge's carriers at 300 K", "program": "The DFT code and BoltzTraP2 26.3.1"}, "notes": ["A carrier's mass is the harmonic mean over directions.", "The distance to the next band is the least at one k-point, among the states within 0.1 eV of the edge.", "A density-of-states mass is that of one band with both spins which would hold as many carriers.", "The moments are held in their order, which a real crystal may have lost at 300 K. Another order, even of nearly the same energy, can halve or double a heavy mass.", "Values are capped at 50 mₑ. A heavier mass is only rough, and the interpolation's noise can make it far too light.", "These masses can depend strongly on the U, and with the same U two codes differed by a quarter in one of our tests. Real carriers in such a crystal may hop as small polarons, which are left out.", "In reality an actinide's 5f bands are much changed by spin–orbit coupling and by correlation, which are left out, so the figures for any edge that is made of them are only a rough guide.", "Coordinates of k are in the reciprocal axes of the conventional cell.", "The remaining notes are on the crystal's structure and ground state.", "The ground state's moments on uranium are the spins alone, without the orbital moments that spin–orbit coupling brings. The real moments on uranium, and their order, may be quite different, or they may vanish.", "In our tests on UO₂, CeO₂ and CeF₃, the gap in r²SCAN+U was about 1 to 3 eV too narrow (against the measured gaps in Chen and Kaltsoyannis, J. Phys. Chem. C 126, 11426, 2022; Lukens et al., Chemical Science, 2023; and Itoh et al., Journal of Luminescence, 2009).", "With spin–orbit coupling a gap in r²SCAN+U is usually too narrow, so it needn't be nearer the real one than the gap without.", "r²SCAN+U can choose the wrong magnetic order, or give one to a crystal that really has none."], "caution": "Some of these results are doubtful; see the notes after them.", "values": {"electron_mass_mₑ": 12, "electron_masses_by_direction_mₑ": {"in the ab plane": 7.8, "along c": "over 50"}, "electron_density_of_states_mass_mₑ": 14, "effective_density_of_conduction_states_at_300_K_per_cm3": 1.3e+21, "conduction_bottom_at": "zone-boundary point k = (0.5, 0, 0.5)", "distance_to_the_next_conduction_band_of_its_spin_eV": 0.0, "distance_to_the_conduction_bottom_of_the_other_spin_eV": 0.53, "hole_mass_mₑ": "over 50", "hole_masses_by_direction_mₑ": {"in the ab plane": "over 50", "along c": "over 50"}, "hole_density_of_states_mass_mₑ": 26, "effective_density_of_valence_states_at_300_K_per_cm3": 3.3e+21, "valence_top_at": "zone-boundary point k = (0.5, 0.5, 0.5)", "distance_to_the_next_valence_band_of_its_spin_eV": 1.12, "distance_to_the_valence_top_of_the_other_spin_eV": 1.06}, "structure": {"cell": {"a": 7.468, "c": 9.77}, "sites": [["Rb", "4b", 0, 0.5, 0], ["U", "2a", 0, 0, 0.2391], ["O", "2a", 0, 0, 0.0538], ["Cl", "2a", 0, 0, 0.5018], ["Cl", "8c", 0.2503, 0.2503, 0.2515]], "relaxed_in": "r²SCAN+U (U = 1 eV on uranium)", "starting_structure": "a calculated one from the Alexandria database"}, "ground_state": {"method": "r²SCAN+U", "program": "dft", "energy_above_hull_meV_per_atom": 34, "magnetic_order": "ferromagnetic", "kind_of_order_is_decided_in_this_method": false}, "notes_on_the_results": {"notes": ["Electrons, whose edge lies at the zone-boundary point k = (0.5, 0, 0.5): 7.77 mₑ in the ab plane and 300 along c, with a harmonic mean of 11.5. Their density-of-states mass, that of one band with both spins which would hold as many carriers as all their valleys do, is 14.0 mₑ. At the edge's own wavevector, the next band of its spin lies 0.14 eV higher. Among the states within 0.1 eV of the edge, that vertical distance falls to zero. The other spin's edge lies about 0.53 eV higher.", "The valence band comes within 0.02 eV of its top at the zone-boundary point k = (0.5, 0, 0.5) too.", "Holes, whose edge lies at the zone-boundary point k = (0.5, 0.5, 0.5): 3100 mₑ in the ab plane and 14000 along c, with a harmonic mean of 4200. Their band comes within 0.02 eV of that edge at the zone-boundary point k = (0.5, 0, 0.5), where the gap counts as direct. Their density-of-states mass, that of one band with both spins which would hold as many carriers as all their valleys do, is 25.8 mₑ. At the edge's own wavevector, the next band of its spin lies 1.31 eV lower. Among the states within 0.1 eV of the edge, that vertical distance falls to about 1.12 eV. The other spin's edge lies about 1.06 eV lower.", "The remaining notes are on the crystal's structure and ground state.", "The magnetic order is undecided, since the lowest states are too close to rank with confidence. The spins lie 7.2 Å or more apart and hardly couple, so they would be paramagnetic at all but the lowest temperatures.", "The gap depends on the order: in r²SCAN+U and on the same k-points, another state, with opposed spins and no net moment, has a gap that is 0.06 eV wider."], "on_the_method": {"known_error": "We have no test on magnets or on bands as narrow as its electrons' and holes', whose masses depend strongly on the functional and the U, and whose real carriers often hop as small polarons."}}, "run_times": {"this_property": ["r²SCAN+U single point with band energies, 5 runs (9 atoms, 144 k-points, spin-polarised): from 21 s (bands at 43 k-points) to 82 s (bands at 320 k-points) on 16 vCPUs, summing to 3.2 min.", "r²SCAN+U single point with band energies (9 atoms, 144 k-points, bands at 1 k-point, spin-polarised): 55 s on 4 vCPUs (Intel Xeon).", "BoltzTraP2, band interpolation and Boltzmann transport (9 atoms, 4 bands, 193 irreducible k-points): 4 s on 4 vCPUs (AMD EPYC).", "Together these used 55 vCPU-minutes."]}}